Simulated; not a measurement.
{"formula": "ScNbO4", "space_group": "Pnc2", "property": "second-order optical susceptibility", "method": {"name": "r²SCAN perturbation theory to third order, for the electrons at low frequency with the ions held", "program": "The DFT code, with our own scripts for the figures over directions", "known_error": "In our tests on 17 crystals with gaps over 1.5 eV in r²SCAN, a main entry was typically 15% from the one measured with infrared light and at worst 3 times it, in NaNO₂, and small entries were far rougher."}, "notes": ["The response has local fields but no excitons, and keeps r²SCAN's own gap, which is about 3.8 eV on its k-mesh, though a mesh can miss the band edges.", "d is half of χ⁽²⁾, in Voigt's notation with x, y and z along a, b and c. Symmetry, and Kleinman's at low frequency, gives the entries that aren't listed, and all change sign in the inverted crystal.", "A powder's d is Kurtz and Perry's root mean square over orientations, which ignores phase matching. The largest d is a size, without its sign.", "The remaining notes are on the crystal's structure and ground state.", "In a wide-gap oxide of Ti, V, Nb, Ta, Mo or W, the gap in r²SCAN is typically 0 to 15% below the measured edge of absorption, by our tests."], "values": {"powder_d_pm_per_V": 3.62, "largest_d_with_pump_and_harmonic_polarised_alike_pm_per_V": 4.97, "light_polarised_for_that_d": "at θ = 46° from z and φ = 90° from x", "d_pm_per_V": {"d32": -3.61, "d33": -3.23, "d31": -2.35}, "refractive_indices_for_light_polarised": {"along a": 2.271, "along b": 2.277, "along c": 2.157}, "miller_ratio_pm_per_V": 0.057}, "structure": {"cell": {"a": 5.104, "b": 4.813, "c": 5.705}, "sites": [["Sc", "2a", 0, 0, 0], ["Nb", "2b", 0.5, 0, 0.3667], ["O", "4c", 0.189, 0.2115, 0.2853], ["O", "4c", 0.337, 0.7397, 0.5658]], "relaxed_in": "r²SCAN", "starting_structure": "a calculated one from the Alexandria database"}, "ground_state": {"method": "r²SCAN", "program": "dft", "energy_above_hull_meV_per_atom": 14, "magnetic_order": "none"}, "notes_on_the_results": {"notes": ["Miller's ratio is the powder's d over the cube of the mean linear susceptibility. The run bounds its own numerical error at 0.01 pm/V in an entry of d.", "The remaining notes are on the crystal's structure and ground state.", "The crystal lies 14 meV per atom above another structure of this formula, one from the Materials Project in space group P2/c."]}, "run_times": {"this_property": ["r²SCAN DFPT Raman tensors and χ⁽²⁾ with their ground state (12 atoms, 36 k-points, 4×4×4 k-mesh for the density and further k-points of its own for the field's response): 32 s on 16 vCPUs (AMD EPYC)."]}}